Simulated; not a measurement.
{"formula": "CdTe", "space_group": "F-43m", "property": "a dopant's or impurity's charge states, levels and formation energy", "of": {"defect": "interstitial Cl"}, "series": ["Guests between the atoms in CdTe (F-43m)", "Cl between the atoms in different crystals"], "results": {"r²SCAN+rVV10": {"method": {"name": "r²SCAN+rVV10 supercell at one k-point, searched from several starting structures in PBEsol, corrected for its size, and set against HSE06's band edges, with the energies of the states that are stable or nearly so from a larger supercell of 128 atoms at four k-points", "program": "VASP 6.6.1 for the supercells and the alignment of the band edges, and our DFT code for the host's permittivities, gap in HSE06 and competing phases, with our own scripts for the search, the relaxations and the size correction", "known_error": "As it's run here, against 10 measured levels of interstitials (all in Si or Ge), this method was 0.08 eV off on average, or 7% of the gap (18% at worst), where guessing mid-gap is 27% off. Any that it didn't find in the gap (2) count as at its edge. That passed our mark. The tests of the method as it's run here weren't blind: the calculation, and our rules for which values count, were refined after results on those cases had been seen, though nothing was fitted to them. Formation energies were checked only for 8 interstitial 3d metals in Si, and were 0.43 eV (16%) from measured ones on average, and mostly too low.", "formation_energies": "They are VASP's, all lowered by 0.07 eV, which is our DFT code's difference from it on single points at a charge of −1, each with its own elements. That is because VASP's PAW files here are lighter."}, "values": {"host_band_gap_in_HSE06_eV": 1.57, "stable_charges": [1, -1], "transition_levels": [{"charges": "+1/-1", "above_valence_band_eV": 0.62, "below_conduction_band_eV": 0.95}], "formation_energy_with_fermi_level_at_valence_band_top_eV": {"+1": 1.12, "0": 2.06, "-1": 2.37}, "formation_energy_with_fermi_level_in_mid_gap_eV": 1.58, "growth_for_these_energies": {"favours_the_defect": "most", "chemical_potentials_from_elements_at_0_K_eV": {"Cl": -1.62}, "in_equilibrium_with": ["elemental Te", "solid CdCl₂ from the Materials Project"]}, "capture_of_a_carrier": {"check_of_the_relaxation_energy": {"method": "r²SCAN+rVV10 in VASP, on its own structures, corrected for each cell's size", "in_the_first_supercell_at_one_k_point_eV": 1.23, "in_128_atoms_with_four_k_points_eV": 1.18}, "charge_before": 0, "captures": "electron", "zero_phonon_line_eV": 1.26, "relaxation_energy_eV": 1.23, "classical_barrier_to_nonradiative_capture_eV": 0.0, "emission_peak_if_radiative_eV": null, "emission_width_at_300_K_eV": null}}, "bader_charges": {"method": "Bader's partition of r²SCAN+rVV10's density in our DFT code, on VASP's structures and spins, in units of e. They are usually much smaller than formal charges.", "by_the_cell's_charge": {"+1": {"guest": -0.58, "nearest_neighbours": [{"element": "Cd", "count": 1, "mean_charge": 0.68, "in_the_perfect_crystal": 0.61}, {"element": "Te", "count": 1, "mean_charge": -0.07, "in_the_perfect_crystal": -0.61}]}, "−1": {"guest": -0.73, "nearest_neighbours": [{"element": "Cd", "count": 4, "mean_charge": 0.71, "in_the_perfect_crystal": 0.61}]}}}, "second_code": {"method": "Our DFT code repeated the stable states in r²SCAN+rVV10 as single points on VASP's structures and spins, with its own PAW files and its own energies of the elements. It then searched each for a lower electronic state, with the spin free and the atoms held. The structures, the band edges, any change in a larger supercell and any hydrogen-like estimate are taken from the first calculation, so those aren't checked.", "levels_above_valence_band": {"(+1/−1)": {"VASP_eV": 0.62, "dft_eV": 0.63, "difference_as_percent_of_the_gap": 0.3}}, "formation_energy_from_the_elements_in_mid_gap": {"VASP_eV": 0.02, "dft_eV": -0.04}, "search_by_charge": {"+1": "It found no state more than 0.05 eV lower.", "−1": "It found no state more than 0.05 eV lower."}}, "g0w0": {"method": "Our DFT code ran G₀W₀ from r²SCAN, without spin–orbit coupling, on the host's own cell, with a k-mesh of 4×4×4, and on the defect's closed shells, with the supercell's 54 sites and one k-point. A closed shell's quasiparticle gives the level with the atoms held, and our own code corrects that for the cell's size, taking its charge as a point. VASP's energy of the relaxation that follows is added where an electron leaves, and subtracted where one arrives. A level that takes several electrons at once is the mean of its steps. These levels weren't converged in the cell's size or checked against measurements, and a d or f level can depend strongly on the functional from which G₀W₀ starts.", "host's_gap_eV": 1.75, "levels": {"(+1/−1)": {"r²SCAN+rVV10's_level_as_percent_of_HSE06's_gap": 40, "no_value_in_G₀W₀": "Some of the charge went to a band."}}}}, "HSE06": {"method": {"name": "HSE06 supercell at one k-point, with the atoms relaxed from where r²SCAN+rVV10 left them after a search in PBEsol, and corrected for its size, with r²SCAN+rVV10's changes of energy in a larger supercell of 128 atoms at four k-points", "program": "Our DFT code, after the semilocal runs in VASP 6.6.1, with our own scripts for the search, the relaxations and the size correction", "known_error": "As it's run here, against 9 measured levels of interstitials (all in Si or Ge), this method was 0.13 eV off on average, or 12% of the gap (28% at worst), where guessing mid-gap is 26% off. Any that it didn't find in the gap (2) count as at its edge. That missed our pass mark, since it lacked over a fifth of the levels. It gave no value for 1 more. The tests of the method as it's run here weren't blind: the calculation, and our rules for which values count, were refined after results on those cases had been seen, though nothing was fitted to them."}, "values": {"host_band_gap_eV": 1.58, "stable_charges": [1, -1], "transition_levels": [{"charges": "+1/-1", "above_valence_band_eV": 0.67, "below_conduction_band_eV": 0.91}]}}, "DD-RSH-CAM": {"method": {"name": "DD-RSH-CAM supercell at one k-point, with the atoms relaxed from where r²SCAN+rVV10 left them after a search in PBEsol, and corrected for its size, with r²SCAN+rVV10's changes of energy in a larger supercell of 128 atoms at four k-points", "program": "Our DFT code, after the semilocal runs in VASP 6.6.1, with our own scripts for the search, the relaxations and the size correction", "known_error": "As it's run here, against 9 measured levels of interstitials (all in Si or Ge), this method was 0.23 eV off on average, or 20% of the gap (54% at worst), and mostly too high, where guessing mid-gap is 26% off. Any that it didn't find in the gap (2) count as at its edge. That missed our pass mark, since it lacked over a fifth of the levels. It gave no value for 1 more. The tests of the method as it's run here weren't blind: the calculation, and our rules for which values count, were refined after results on those cases had been seen, though nothing was fitted to them."}, "values": {"host_band_gap_eV": 1.96, "stable_charges": [1, -1], "transition_levels": [{"charges": "+1/-1", "above_valence_band_eV": 0.8, "below_conduction_band_eV": 1.16}]}}}, "formation_energy_from_the_elements_in_mid_gap": {"about": "The guest comes from its element at 0 K, and any atom that it replaces returns to its own, so no compound limits their chemical potentials. The Fermi level is in the middle of HSE06's gap, and each method has its own lowest charge there. The elements have r²SCAN's structures and magnetic orders in each method, but for weak moments and moves worth under 0.05 eV, and any change that r²SCAN found in a larger supercell is added in each. Unless it's noted otherwise, the r²SCAN and rev-vdW-DF2 values are VASP's, shifted by our DFT code's difference from it on single points in r²SCAN. The HSE06 value comes from the same code and supercells as its levels, with no dispersion forces. The rev-vdW-DF2 value comes from single points in VASP on r²SCAN's structures and spins, at each charge within 0.5 eV of the lowest in r²SCAN. HSE06's and rev-vdW-DF2's formation energies haven't been checked against measurements.", "r²SCAN+rVV10": {"program": "VASP, shifted towards our DFT code", "charge": -1, "energy_eV": -0.04}, "HSE06": {"program": "our DFT code", "charge": -1, "energy_eV": 0.5, "by_charge_with_fermi_level_at_valence_band_top_eV": {"+1": -0.04, "−1": 1.29}}, "rev-vdW-DF2": {"program": "VASP, shifted towards our DFT code", "charge": -1, "energy_eV": 0.09}, "agreement": {"on_the_sign": "too near zero to tell", "spread_eV": 0.54, "spread_as_percent_of_the_mean_size": 257}}, "explaining_quantities": {"about": "These are for the first supercell, and the charges that came out stable, except those whose energy is only an estimate. Each functional relaxes from the last one's structure, and stops once it's predicted to gain under 8 meV more (16 in r²SCAN, after its first step), so distances may be a few hundredths of an Å off its own minimum, or still the last one's. One k-point can split bonds that should be equal, by as much as 6% for a soft centre in a narrow gap, and so a splitting of that size doesn't show a real distortion. A guest's move off its site may be false too. Orbitals are Kohn–Sham ones at the supercell's one k-point, which misses the band edges, and count from that functional's own valence-band top with no correction for the cell's charge, so they aren't transition levels. The nearest atoms needn't all be bonded.", "host_band_edges_on_r²SCAN+rVV10's_structure_with_the_mean_potentials_aligned": {"r²SCAN+rVV10": {"valence_band_top_eV": 0.0, "conduction_band_bottom_eV": 1.17}, "HSE06": {"valence_band_top_eV": -0.25, "conduction_band_bottom_eV": 1.32}}, "host_static_permittivity_in_r²SCAN_principal_values": [10.4, 10.4, 10.4], "r²SCAN+rVV10": {"moments_and_shares": "within VASP's atomic spheres", "by_charge": {"+1": {"no_atom_moved_in_this_functional": true, "nearest_atoms_Å": {"Cd": [2.57, 3.39], "Te": [2.61, 3.36]}, "largest_move_of_a_host_atom_Å": 1.04, "the_cell's_moment_μB": 0, "highest_filled_orbital": {"eV": -0.16, "percent_on_the_guest": 0}, "lowest_empty_orbital": {"eV": 1.59, "percent_on_the_guest": 23}}, "-1": {"no_atom_moved_in_this_functional": true, "nearest_atoms_Å": {"Cd": [2.71, 2.72, 2.75, 2.76]}, "largest_move_of_a_host_atom_Å": 0.16, "the_cell's_moment_μB": 0, "highest_filled_orbital": {"eV": 0.02, "percent_on_the_guest": 4}, "lowest_empty_orbital": {"eV": 2.17, "percent_on_the_guest": 0}}}}, "HSE06": {"moments_and_shares": "Hirshfeld's and Voronoi's, in our DFT code", "by_charge": {"+1": {"nearest_atoms_Å": {"Cd": [2.57, 3.37, 3.37], "Te": [2.59]}, "largest_move_of_a_host_atom_Å": 1.06, "the_cell's_moment_μB": 0, "highest_filled_orbital": {"eV": -0.2, "percent_on_the_guest": 0}, "lowest_empty_orbital": {"eV": 2.17, "percent_on_the_guest": 16}}, "-1": {"no_atom_moved_in_this_functional": true, "nearest_atoms_Å": {"Cd": [2.71, 2.72, 2.75, 2.76]}, "largest_move_of_a_host_atom_Å": 0.16, "the_cell's_moment_μB": 0, "highest_filled_orbital": {"eV": -0.01, "percent_on_the_guest": 2}, "lowest_empty_orbital": {"eV": 2.62, "percent_on_the_guest": 0}}}}, "DD-RSH-CAM": {"moments_and_shares": "Hirshfeld's and Voronoi's, in our DFT code", "by_charge": {"+1": {"nearest_atoms_Å": {"Cd": [2.57, 3.36, 3.36], "Te": [2.58]}, "largest_move_of_a_host_atom_Å": 1.06, "the_cell's_moment_μB": 0, "highest_filled_orbital": {"eV": -0.2, "percent_on_the_guest": 0}, "lowest_empty_orbital": {"eV": 2.51, "percent_on_the_guest": 16}}, "-1": {"no_atom_moved_in_this_functional": true, "nearest_atoms_Å": {"Cd": [2.71, 2.72, 2.75, 2.76]}, "largest_move_of_a_host_atom_Å": 0.16, "the_cell's_moment_μB": 0, "highest_filled_orbital": {"eV": -0.01, "percent_on_the_guest": 2}, "lowest_empty_orbital": {"eV": 3.02, "percent_on_the_guest": 0}}}}}, "structure": {"host": {"relaxed_in": "r²SCAN+rVV10", "relaxed_by": "our DFT code", "cell": {"a": 6.517}, "sites": [["Cd", "4a", 0, 0, 0], ["Te", "4c", 0.25, 0.25, 0.25]], "starting_structure": "a measured one from the Crystallography Open Database"}, "defect_in_r²SCAN+rVV10": {"supercell_vectors_Å": [[9.775, 0.0, -9.775], [0.0, 9.775, -9.775], [9.775, 9.775, 0.0]], "the_16_nearest_atoms_from_the_guest_by_charge_Å": {"+1": [["Cd", 0.94, 2.2, -0.93], ["Te", -1.85, -0.02, 1.85], ["Te", 2.37, 0.24, -2.37], ["Cd", 0.41, -1.48, 3.02], ["Cd", -3.02, -1.49, -0.42], ["Te", 2.02, -2.9, 1.17], ["Te", -1.17, -2.92, -2.01], ["Cd", 0.47, -1.37, -3.71], ["Cd", 3.73, -1.35, -0.47], ["Te", -1.17, 3.48, -2.14], ["Te", 2.15, 3.48, 1.18], ["Cd", 0.45, -4.6, -0.43], ["Cd", -2.8, 2.48, 2.8], ["Te", -4.42, 0.23, -2.1], ["Te", 2.1, 0.24, 4.43], ["Cd", -2.76, 1.8, -3.76]], "-1": [["Cd", 1.56, 1.57, 1.57], ["Cd", -1.57, 1.58, -1.57], ["Cd", -1.59, -1.58, 1.59], ["Cd", 1.6, -1.59, -1.6], ["Te", 0.01, -3.39, 0.0], ["Te", 0.01, -0.01, -3.4], ["Te", 3.4, -0.01, -0.01], ["Te", -3.4, -0.02, 0.0], ["Te", 0.01, 3.4, -0.01], ["Te", 0.0, -0.02, 3.4], ["Cd", -1.63, -4.92, -1.62], ["Cd", -1.64, -1.64, -4.92], ["Cd", -4.91, -1.66, -1.65], ["Cd", 4.92, -1.64, 1.63], ["Cd", 1.65, -1.66, 4.91], ["Cd", 1.63, -4.93, 1.64]]}}}, "notes": {"on all the methods": ["Charges from +1 to −1 were calculated, in a supercell of 54 atoms whose images lie 13.8 Å apart. There, at one mean-value k-point, away from Γ, VASP relaxed 92 defect structures with PBEsol, and then, with r²SCAN+rVV10, the best at each charge that the defect held. A relaxation stops, often at its first step in the second functional, once it is predicted to gain under 4 meV more in the first or 8 meV in the second (16 after its first step), and that gain is counted. One that runs out of steps may have up to 50 meV left. The size correction (after Kumagai and Oba) uses a static permittivity of 10.4. Of the structures in PBEsol, 72 began from random places, at charges of +1, 0 and −1, and five of these came to no usable end. An earlier best structure at each such charge was also relaxed further in PBEsol, towards a tolerance of 0.2 meV. Where PBEsol left other forms near the best there, the lowest few were relaxed in r²SCAN+rVV10 too. Last, three in PBEsol began from the best structure of a nearby charge. That stage, with its finds carried to nearby charges, lowered the first supercell's own state by 0.06 eV at 0. Since the first supercell's size can decide between close structures, three more of them, at a charge of +1, were relaxed in r²SCAN+rVV10 in a larger one too. No clearly lower state came of that.", "Only its likeliest places and some random ones were calculated, so a lower one may have been missed.", "A guest that takes a host atom's site, and leaves that atom between the others, can count as this defect too, but the search often misses such forms. The values aren't compared with those of the two as separate defects, which may cost less.", "Only the nearest neighbours are listed, so longer bonds may be left out.", "Every value leaves out spin–orbit coupling, which in r²SCAN+rVV10 narrows the host's gap by 0.26 eV (22%).", "The host was relaxed with its symmetry kept. On a coarser k-mesh that both codes took, VASP's gap with the supercell's PAW files differs from our DFT code's in HSE06 by −0.092 eV (−5.8%), and in DD-RSH-CAM by −0.060 eV (−3.1%). The conduction-band bottom is set by our DFT code's gap, so depths below it from VASP's cells would change by as much against VASP's own.", "DD-RSH-CAM's share of exact exchange comes from the electronic permittivity in r²SCAN, and wasn't made self-consistent. Fitted to the screening in the random-phase approximation on r²SCAN's bands, its inverse range is 1.14 Å⁻¹.", "The search can still miss a lower structure. In 91 settled defects of a random sample, twelve further random starting structures at each charge that they held lowered the least energy at some Fermi level by over 0.1 eV in 11, in r²SCAN's first supercell. The median of those falls was 0.4 eV (17% of the gap), and the largest 1.9 eV. Counting unstable charges too, 27 of 424 states fell by over 0.1 eV. This record's search had one more round than was tested there, and how often that still misses a structure wasn't measured.", "At a charge of 0, the search's last stage replaced its earlier state, for a gain of under 0.5 eV. That earlier state could still be the lower in a larger supercell or a hybrid.", "To scale any error here, 0.1 eV is 6.3% of this crystal's gap in HSE06. The tests and other runs of ours that the methods' notes cite mostly used earlier builds of the programs."], "on r²SCAN+rVV10": ["Aligned by the mean electrostatic potential, HSE06's valence-band top lies 0.25 eV below r²SCAN+rVV10's, and its conduction-band bottom 0.15 eV above r²SCAN+rVV10's, whose gap is 1.17 eV with the supercell's settings. Unless it is said below, a deep level stays put while those edges move, so its depth changes by that edge's shift.", "With r²SCAN+rVV10, VASP also relaxed the states that are stable or nearly so in a larger supercell, of 128 atoms whose images lie 18.4 Å apart, and corrected them likewise. That changed their energies by +0.33 eV at +1, +0.03 eV at 0, +0.24 eV at 0 with the electron trapped and −0.06 eV at −1. In that cell they and the perfect crystal were last relaxed with four k-points in place of one, which by itself changed their energies by up to 0.10 eV, except that a state with a trapped or a widely spread carrier kept one, and takes that change from a state without it. The results include those changes, while the structures and the relaxation that follows a capture are the first cell's. Any other charge takes the change of the nearest one that was repeated without a trapped carrier. Counting from the valence-band top, the first cell alone gave (+1/−1) at 0.82 eV. A still larger cell might move (+1/−1) by up to as much again, either way.", "The level (+1/−1) takes more than one electron at once (negative U), and there the charge 0 lies 0.31 eV higher.", "At a charge of −1, it has 4 Cd at 2.71 to 2.76 Å. At a charge of +1, it has 1 Cd at 2.57 Å and 1 Te at 2.61 Å, and one Te atom has moved 1.0 Å away from it, and two Te have formed a bond of 3.19 Å.", "From its element at 0 K, whatever else that would form, it costs 1.63 eV less.", "At a charge of 0 the defect can capture an electron from the conduction-band bottom, which frees 1.26 eV. The atoms then move, by 14.2 amu^½ Å in mass-weighted distance, and give 1.23 eV to phonons, so the emission peaks at 0.03 eV. Of that relaxation, 0.10 eV is the correction for the cell's size, mostly for the ions' polarisation beyond it. The motion and its forces are only those within the cell. By the forces that set off that motion, the phonons' mean energy is 13 meV, and so the Huang–Rhys factor is 94. That makes the band 0.30 eV wide at half its height in the cold, and 0.60 eV at 300 K. The two states' parabolas cross 0.00 eV up, which is the classical barrier to capture without light. Any error in HSE06's gap passes into these energies. This capture is at the level (0/−1), 0.31 eV above the valence-band top and 1.26 eV below the conduction-band bottom. That isn't among the levels above, since the state at a charge of 0 misses being stable by 0.31 eV where it comes nearest. In that state, with one unpaired electron and 61% of the atoms' spin on one Te, it has 3 Cd at 2.58 to 3.08 Å and 1 Te at 3.00 Å, and one Cd atom has moved 0.7 Å off its site. Stiff modes rule the phonons' mean energy, so the Huang–Rhys factor is a lower bound. By these energies so much of what the capture frees goes to phonons that it would hardly give light, so its peak and width are only for information. In our tests of an earlier version of this method in GaN, emission peaks were 0.15 to 0.9 eV too low, or 4 to 26% of its gap.", "Cl₂ is taken as no richer than at 1000 K and 1 bar, and all else is at 0 K.", "The chemical potentials rest on energies at 0 K in r²SCAN+rVV10, by our DFT code, of the elements, the host and any competing phases, each relaxed within its symmetry and searched for lower magnetic states in small cells. Those phases were picked from lists of known and predicted crystals by earlier calculations and learned potentials' estimates, so one may have been missed. Unmeasured cells that seem to be only the host with a little of the guest weren't counted."], "on HSE06": ["Our DFT code then relaxed the perfect cell and four of the defect's structures in HSE06, on the same lattice but without dispersion forces. The perfect cell's atoms hardly moved. The valence-band top is the perfect cell's highest level, moved by HSE06's step from its k-point to the true top, and the gap of 1.6 eV is HSE06's by our DFT code.", "At each structure's end our DFT code searched for a lower electronic state, with the net spin free. The atoms were held in that search, so it can miss a state that is lower only once they have moved. For the states that count it found none more than 0.03 eV lower.", "With r²SCAN+rVV10, VASP also relaxed the states that are stable or nearly so in a larger supercell, of 128 atoms whose images lie 18.4 Å apart, and corrected them likewise. That changed their energies by +0.33 eV at +1, +0.03 eV at 0 and −0.06 eV at −1. In that cell they and the perfect crystal were last relaxed with four k-points in place of one, which by itself changed their energies by up to 0.10 eV, except that a state with a trapped or a widely spread carrier kept one, and takes that change from a state without it. HSE06 wasn't run in that cell, and its energies at those charges are given the same changes. A still larger cell might move a level by up to as much again, either way. Any other charge takes the change of the nearest one that was repeated without a trapped carrier. Where its own electron is spread and not trapped, that state takes the change of the one without it.", "As the Fermi level rises through the gap, the defect's charge goes from +1 to −1. (+1/−1) lies 0.67 eV above the valence-band top and 0.91 eV below the conduction-band bottom. It takes more than one electron at once (negative U), and there the charge 0 lies 0.36 eV higher.", "Counting from the valence-band top, the study from r²SCAN+rVV10's energies, in the same gap, has (+1/−1) at 0.62 eV.", "At a charge of −1, it has 4 Cd at 2.71 to 2.76 Å. At a charge of +1, it has 1 Cd at 2.57 Å and 1 Te at 2.59 Å, and one Te atom has moved 1.1 Å away from it, and two Te have formed a bond of 3.15 Å.", "The defect's own relaxation in HSE06 gained 0.01 eV at +1, 0.01 eV at 0 and 0.00 eV at −1.", "The following capture's numbers are only for information, and aren't settled, since one of its two states isn't counted as stable. At a charge of 0 the defect can capture an electron from the conduction-band bottom, which frees 1.27 eV. The atoms then move, by 14.3 amu^½ Å in mass-weighted distance, and give 1.24 eV to phonons, so the emission peaks at 0.02 eV. Of that relaxation, 0.10 eV is the correction for the cell's size, mostly for the ions' polarisation beyond it. The motion and its forces are only those within the cell. By the forces that set off that motion, the phonons' mean energy is 13 meV, and so the Huang–Rhys factor is 93. That makes the band 0.30 eV wide at half its height in the cold, and 0.60 eV at 300 K. The two states' parabolas cross 0.00 eV up, which is the classical barrier to capture without light. Any error in HSE06's gap passes into these energies. This capture is at the level (0/−1), 0.31 eV above the valence-band top and 1.27 eV below the conduction-band bottom. That isn't among the levels above, since the state at a charge of 0 misses being stable by 0.36 eV where it comes nearest. In that state, with one unpaired electron and 63% of the atoms' spin on one Te, it has 3 Cd at 2.57 to 3.10 Å and 1 Te at 2.99 Å, and one Cd atom has moved 0.7 Å off its site."], "on DD-RSH-CAM": ["Our DFT code then relaxed the perfect cell and four of the defect's structures in DD-RSH-CAM, on the same lattice but without dispersion forces. The perfect cell's atoms hardly moved. The valence-band top is the perfect cell's highest level, moved by DD-RSH-CAM's step from its k-point to the true top, and the gap of 2.0 eV is DD-RSH-CAM's by our DFT code. DD-RSH-CAM's share of exact exchange falls from 100% at short range to 13% at long range, which is the inverse of the crystal's electronic permittivity, and is half way between at 0.4 Å.", "At each structure's end our DFT code searched for a lower electronic state, with the net spin free. The atoms were held in that search, so it can miss a state that is lower only once they have moved. For the states that count it found none more than 0.03 eV lower.", "With r²SCAN+rVV10, VASP also relaxed the states that are stable or nearly so in a larger supercell, of 128 atoms whose images lie 18.4 Å apart, and corrected them likewise. That changed their energies by +0.33 eV at +1, +0.03 eV at 0 and −0.06 eV at −1. In that cell they and the perfect crystal were last relaxed with four k-points in place of one, which by itself changed their energies by up to 0.10 eV, except that a state with a trapped or a widely spread carrier kept one, and takes that change from a state without it. DD-RSH-CAM wasn't run in that cell, and its energies at those charges are given the same changes. A still larger cell might move a level by up to as much again, either way. Any other charge takes the change of the nearest one that was repeated without a trapped carrier. Where its own electron is spread and not trapped, that state takes the change of the one without it.", "As the Fermi level rises through the gap, the defect's charge goes from +1 to −1. (+1/−1) lies 0.80 eV above the valence-band top and 1.16 eV below the conduction-band bottom. It takes more than one electron at once (negative U), and there the charge 0 lies 0.38 eV higher.", "Counting from the valence-band top, the study from r²SCAN+rVV10's energies, in HSE06's gap of 1.6 eV, has (+1/−1) at 0.62 eV. That puts (+1/−1) 0.95 eV below HSE06's conduction-band bottom.", "At a charge of −1, it has 4 Cd at 2.71 to 2.76 Å. At a charge of +1, it has 1 Cd at 2.57 Å and 1 Te at 2.58 Å, and one Te atom has moved 1.1 Å away from it, and two Te have formed a bond of 3.13 Å.", "The defect's own relaxation in DD-RSH-CAM gained 0.02 eV at +1, 0.01 eV at 0 and 0.00 eV at −1.", "The following capture's numbers are only for information, and aren't settled, since one of its two states isn't counted as stable. At a charge of 0 the defect can capture an electron from the conduction-band bottom, which frees 1.54 eV. The atoms then move, by 14.2 amu^½ Å in mass-weighted distance, and give 1.31 eV to phonons, so the emission peaks at 0.23 eV. Of that relaxation, 0.10 eV is the correction for the cell's size, mostly for the ions' polarisation beyond it. The motion and its forces are only those within the cell. By the forces that set off that motion, the phonons' mean energy is 13 meV, and so the Huang–Rhys factor is 98. That makes the band 0.31 eV wide at half its height in the cold, and 0.62 eV at 300 K. The two states' parabolas cross 0.01 eV up, which is the classical barrier to capture without light. Any error in DD-RSH-CAM's gap passes into these energies. This capture is at the level (0/−1), 0.42 eV above the valence-band top and 1.54 eV below the conduction-band bottom. That isn't among the levels above, since the state at a charge of 0 misses being stable by 0.38 eV where it comes nearest. In that state, with one unpaired electron and 64% of the atoms' spin on one Te, it has 3 Cd at 2.57 to 3.09 Å and 1 Te at 2.98 Å."]}, "run_times": ["HSE06 single point, with a search for lower states, in our DFT code, 2 runs (54 to 55 atoms): 292 to 748 s each on 8 vCPUs (Intel Xeon).", "HSE06 relaxation, with a search for lower states, in our DFT code, 6 runs (54 to 55 atoms): 644 to 2,329 s each on 8 vCPUs (AMD EPYC, Intel Xeon).", "HSE06 band edges of the host in our DFT code (2 atoms): 11 s on 16 vCPUs (AMD EPYC).", "DD-RSH-CAM single point, with a search for lower states, in our DFT code, 2 runs (54 to 55 atoms): 332 to 613 s each on 8 vCPUs (AMD EPYC).", "DD-RSH-CAM relaxation, with a search for lower states, in our DFT code, 6 runs (54 to 55 atoms): 520 to 3,639 s each on 8 vCPUs (AMD EPYC, Intel Xeon).", "DD-RSH-CAM band edges of the host in our DFT code (2 atoms): 12 s on 16 vCPUs (AMD EPYC).", "HSE06 single point of a reference in our DFT code (2 atoms): 5 s on 8 vCPUs (AMD EPYC).", "r²SCAN+rVV10 single point, with a search for lower states, in our DFT code, 3 runs (54 to 55 atoms): 55 to 194 s each on 8 vCPUs (AMD EPYC, Intel Xeon).", "r²SCAN+rVV10 single point of a reference in our DFT code (2 atoms): 3 s on 8 vCPUs (AMD EPYC).", "G₀W₀ of the host in our DFT code (2 atoms): 11 s on 16 vCPUs (AMD EPYC).", "G₀W₀ of a doped supercell in our DFT code, 2 runs (55 atoms): 168 to 173 s each on 16 vCPUs (AMD EPYC)."]}